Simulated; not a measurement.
{"formula": "NH4In(C2O4)2·2H2O", "space_group": "P6_222", "property": "orbital make-up of the electronic states", "method": {"name": "r²SCAN+rVV10, with Löwdin's projections of the states", "program": "our DFT code", "known_error": "In our tests on 61 crystals, our DFT code and VASP agreed within 0.05 eV on a centre and 1 point on a share nine times in ten, but another choice of orbitals often changes a share by 10 to 60% of itself, and typically moves a centre by 0.1 eV, or by 0.3 for an early metal's d and 0.7 for a metal's p."}, "notes": ["Our DFT code projects the states on free atoms' orbitals, made orthogonal by Löwdin's method, and our own script averages over energy, so counts and shares are approximate.", "A shell's centre is the mean energy of the middle 80% of its filled states, over all its element's atoms, and its marks are the means around their 10% and 90% points. Its count includes its share of the bonds, so a formally empty shell has one too.", "Energies are from the valence-band top, and states are counted down to −12 eV, or −17 for In 5s. A shell may have gaps between its marks, so its centre is a mean and needn't be a level. Weight in a distant band can pull a mark far out, and the centre too.", "The shares of the highest filled and the lowest empty state are means over any states that are degenerate with them. Those within 0.3 eV can differ, since a flatter band nearby can outweigh that state.", "The rest of the states lies in shells that aren't named, such as most elements' outer s, or in no orbital, as between the atoms.", "These states are calculated without spin–orbit coupling, which would split In 5p.", "The remaining notes are on the crystal's structure and ground state.", "The gap in r²SCAN+rVV10 is typically 20 to 30% too narrow, by our tests."], "caution": "Some of these results are doubtful; see the notes after them.", "structure": {"cell": {"a": 8.958, "c": 11.408}, "sites": [["N", "3a", 0, 0, 0], ["H", "12k", 0.026, 0.1038, 0.281], ["H", "12k", 0.0997, 0.3585, 0.1787], ["In", "3c", 0.5, 0, 0], ["C", "6j", 0.2103, 0.4206, 0.5], ["C", "6j", 0.3099, 0.6198, 0.5], ["O", "6h", 0.2445, 0, 0.5], ["O", "12k", 0.0772, 0.3454, 0.5614], ["O", "12k", 0.2435, 0.5516, 0.7769]], "relaxed_in": "r²SCAN+rVV10", "starting_structure": "a calculated one from the Materials Project"}, "values": {"filled_shells": {"N 2p": {"electrons_per_atom": 4.2, "centre_eV": -6.31, "lower_mark_eV": -6.7, "upper_mark_eV": -4.1}, "H 1s": {"electrons_per_atom": 0.4, "centre_eV": -6.43, "lower_mark_eV": -7.1, "upper_mark_eV": -4.4}, "In 5s": {"electrons_per_atom": 0.6, "centre_eV": -6.1, "lower_mark_eV": -8.6, "upper_mark_eV": -2.3}, "In 5p": {"electrons_per_atom": 0.8, "centre_eV": -5.42, "lower_mark_eV": -7.8, "upper_mark_eV": -1.7}, "C 2p": {"electrons_per_atom": 1.9, "centre_eV": -6.1, "lower_mark_eV": -10.4, "upper_mark_eV": -2.5}, "O 2p": {"electrons_per_atom": 4.7, "centre_eV": -2.99, "lower_mark_eV": -6.9, "upper_mark_eV": -0.5}}, "shares_within_0.3_eV_of_the_valence_band_top_percent": {"O 2p": 89, "C 2p": 5, "the rest": 6}, "shares_within_0.3_eV_of_the_conduction_band_bottom_percent": {"O 2p": 47, "C 2p": 47, "In 5p": 1, "H 1s": 1, "the rest": 4}, "shares_of_the_highest_filled_state_percent": {"O 2p": 84, "C 2p": 8, "the rest": 8}, "shares_of_the_lowest_empty_state_percent": {"O 2p": 48, "C 2p": 48, "the rest": 4}}, "ground_state": {"method": "r²SCAN+rVV10", "program": "our DFT code", "energy_above_hull_meV_per_atom": 42, "magnetic_order": "none"}, "notes_on_the_results": {"notes": ["What a shell has below the lowest energy that is counted, as in the 2s bands of N, O and F, is left out, so its count can be short. That limit may run through a band here, so the marks and centres of C 2p may depend on it."]}, "run_times": {"this_property": ["Our DFT code, r²SCAN+rVV10 single point with density of states (72 atoms, 48 k-points, 245-point k-mesh for the density of states): 2.2 min on 16 vCPUs (AMD EPYC)."]}}